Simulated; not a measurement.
{"formula": "PbTeO4", "space_group": "C2/c", "property": "band gap", "method": {"name": "HSE06, without phonons or spin–orbit coupling, but for the values that name the coupling", "program": "dft", "known_error": "In our tests on 150 semiconductors to which it gave 1 to 4 eV, HSE06 missed the measured gap by 0.3 eV on average, and was up to about 1 eV too narrow in ionic ones."}, "notes": ["HSE06's band edges were sought on its k-mesh, at points where the ground state's bands lie at or near their edges, and where its own levels pointed to a narrower gap. So a place that symmetry doesn't fix is usually taken from those bands, and is only rough.", "The change that spin–orbit coupling makes to the gap is from HSE06 made self-consistent with it.", "In our tests on 16 gaps under 4 eV, HSE06 with the coupling was 0.2 eV narrower than measured on average, and it can be 1 eV narrower in an ionic crystal.", "Coordinates of k are in the reciprocal axes of the conventional cell."], "values": {"band_gap_eV": 3.17, "gap_type": "indirect", "valence_top_at": "near k = (0.44, 0, 0.14)", "conduction_bottom_at": "Γ", "least_direct_gap_eV": 3.24, "least_direct_gap_at": "near k = (0.34, 0, 0.1)", "band_gap_with_spin_orbit_eV": 3.09, "least_direct_gap_with_spin_orbit_eV": 3.16}, "structure": {"cell": {"a": 12.392, "b": 4.97, "c": 5.449, "beta": 105.66}, "sites": [["Pb", "4e", 0, 0.2431, 0.25], ["Te", "4c", 0.25, 0.25, 0], ["O", "8f", 0.1044, 0.384, 0.9406], ["O", "8f", 0.1969, 0.0486, 0.6773]], "relaxed_in": "r²SCAN", "starting_structure": "a calculated one from the Open Quantum Materials Database"}, "ground_state": {"method": "r²SCAN", "program": "dft", "energy_above_hull_meV_per_atom": 0, "band_gap_eV": 2.45, "band_gap_with_spin_orbit_eV": 2.38, "magnetic_order": "none"}, "run_times": {"this_property": ["HSE06 single point with band energies, 2 runs (12 atoms): 12 s (30 k-points, bands at 3 k-points) and 20 s (60 k-points, bands at 8 k-points) on 16 vCPUs (AMD EPYC).", "HSE06+SOC single point with band energies (12 atoms, 30 k-points, bands at 3 k-points): 60 s on 16 vCPUs (AMD EPYC).", "Together these used 25 vCPU-minutes."]}}